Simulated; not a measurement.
{"formula": "Cs2CuCdCl6", "space_group": "I4/mmm", "property": "relaxed structure and formation energy", "method": {"name": "r²SCAN+rVV10", "program": "dft"}, "notes": ["A learned potential took the relaxation's first steps, and DFT finished it. No distortion of lower symmetry was looked for, except any that an order of spins or orbitals brings, so the crystal may be unstable against one.", "The hull is built from a list of measured and predicted phases of these elements, in the same method. Most of those were relaxed by a learned potential and then loosely by DFT, which in a few left the potential's cell as it was.", "In our tests the cohesive energies of 22 transition metals missed by 0.4 eV per atom on average, and a compound carries its elements' errors in proportion.", "A label such as Cl1 counts that element's sites, in the structure's order.", "The formation energy is relative to bcc Cs, fcc Cu, hcp Cd and Cl₂ molecules.", "Our list of phases has no other structure of this formula, so none was compared.", "Its gap is called direct or indirect in the zone of the magnetic cell, which is twice as large as the crystal's primitive cell and folds its bands.", "Without a U, the gap in r²SCAN+rVV10 of a compound with moments on an open d shell can be several times too narrow.", "r²SCAN+rVV10 can choose the wrong magnetic order, or give one to a crystal that really has none."], "values": {"formation_energy_eV_per_atom": -1.656, "energy_above_hull_meV_per_atom": 15, "cohesive_energy_eV_per_atom": 3.15, "band_gap_eV": 0.78, "gap_is_direct": false, "least_direct_gap_eV": 1.0, "density_g_per_cm3": 4.05, "volume_Å3_per_atom": 26.8, "magnetic_order": "antiferromagnetic", "kind_of_order_is_decided_in_this_method": true, "net_moment_μB_per_formula_unit": 0.0, "dimensions_of_bonding": 3, "is_polar": false, "nearest_neighbours_Å": {"Cu–Cl": 2.3, "Cd–Cl": 2.46, "Cs–Cl": 3.56}, "neighbours": {"Cs": "12 Cl (4 at 3.56 and 8 at 3.66 Å) [CsCl₁₂ cuboctahedron]", "Cu": "6 Cl (4 at 2.30 and 2 at 2.84 Å) [CuCl₆ octahedron, uneven bonds]", "Cd": "6 Cl (2 at 2.46 and 4 at 2.72 Å) [CdCl₆ octahedron, uneven bonds]", "Cl1": "1 Cd at 2.46 Å, 1 Cu at 2.84 Å (Cd–Cl–Cu 180°) and 4 Cs at 3.56 Å", "Cl2": "1 Cu at 2.30 Å, 1 Cd at 2.72 Å (Cu–Cl–Cd 180°) and 4 Cs at 3.66 Å"}, "lowest_mixture_of_other_formulas": [{"formula": "CsCdCl3", "space_group": "P6_3/mmc", "share_of_atoms": 0.5, "formation_energy_eV_per_atom": -1.864, "structure_is_from": "the Materials Project"}, {"formula": "CsCuCl3", "space_group": "P6_122", "share_of_atoms": 0.5, "formation_energy_eV_per_atom": -1.479, "structure_is_from": "the Materials Project"}], "energy_above_that_mixture_meV_per_atom": 15}, "structure": {"cell": {"a": 7.106, "c": 10.616}, "sites": [["Cs", "4d", 0, 0.5, 0.25], ["Cu", "2a", 0, 0, 0], ["Cd", "2b", 0, 0, 0.5], ["Cl", "4e", 0, 0, 0.268], ["Cl", "8h", 0.2292, 0.2292, 0]], "relaxed_in": "r²SCAN+rVV10", "before_relaxation": {"source": "a calculated one from the Alexandria database", "space_group": "I4/mmm", "cell": {"a": 7.279, "c": 11.208}, "sites": [["Cs", "4d", 0, 0.5, 0.25], ["Cu", "2a", 0, 0, 0], ["Cd", "2b", 0, 0, 0.5], ["Cl", "4e", 0, 0, 0.2815], ["Cl", "8h", 0.2243, 0.2243, 0]]}}, "notes_on_the_results": {"notes": ["Through its 6 Cl, Cu shares corners with 6 Cd. Through its 6 Cl, Cd shares corners with 6 Cu. That count leaves out Cs."], "on_the_method": {"known_error": "On compounds with a large volume per atom in our tests, it missed measured formation enthalpies by 0.06 eV per atom and volumes by 1.7% on average. Its competing phases and elements may have used any of our builds. Put on one zero, their energies agreed within 0.13 meV per atom in nine of ten, but about one magnetic run in fifty ended in another state."}}, "run_times": {"relaxation_and_ground_state": ["The learned potential PET-MAD, first guess at the structure, which DFT may not use (10 atoms): 12 s on 4 vCPUs (Intel Xeon).", "r²SCAN+rVV10 single point, 6 runs: from 11 s (10 atoms, 75 k-points, spin-polarised, light settings) to 21 s (10 atoms, 144 k-points, spin-polarised) on 4 vCPUs (Intel Xeon), summing to 96 s.", "r²SCAN+rVV10 single point, 4 runs (spin-polarised): from 11 s (20 atoms, 32 k-points, light settings) to 29 s (20 atoms, 72 k-points) on 16 vCPUs, summing to 67 s.", "r²SCAN+rVV10 relaxation (10 atoms, 75 k-points, spin-polarised, 6 steps): 11 s on 16 vCPUs (Intel Xeon).", "r²SCAN+rVV10 single point with band energies, 3 runs (20 atoms, 72 k-points, spin-polarised): from 23 s (bands at 10 k-points) to 39 s (bands at 70 k-points) on 16 vCPUs (Intel Xeon), summing to 1.7 min.", "Together these used 55 vCPU-minutes."]}}